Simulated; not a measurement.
{"film": "NbSi2", "face": "NbSi₂(10-12)", "precursor": "NbBr5", "co_reactants": ["Si2H6"], "about": "A calculated cycle of thermal atomic layer deposition (ALD), in growth on one face of the film itself, so it says nothing of nucleation on another material. Its values are calculated, and use a measurement only where they say so. The precursor and the process may never have been tried, and volatility wasn't calculated. * marks an adsorbed species, (g) a gas and (s) a solid. Formulas show which atoms are joined, and no multiple bonds.", "caveat": "In rev-vdW-DF2's tests of this slab with Cl, CO and an adatom, a finer k-mesh than the energies' moved an energy of adsorption by up to 0.006 eV (0.5%), a wider cell (where the site was the same) by 0.01 eV (1.0%), and more held layers by 0.03 eV (2.5%), where the percentages are of those energies' mean size.", "series": ["Thermal ALD on NbSi₂(10-12) with Si2H6, in which the metal's precursor changes", "Thermal ALD on NbSi₂(10-12) from NbBr5, in which the co-reactant changes", "Thermal ALD from NbBr5 and Si2H6, in which the film or its face changes"], "conditions": "NbBr5 at 10 Pa for 2 s, then Si2H6 at 100 Pa for 10 s, each followed by 5 s in vacuum.", "method": {"slab": "The slab was cut from the crystal at rev-vdW-DF2's lattice (a = 4.810, c = 6.607 Å), and is 7.6 Å thick, with its lowest 52% of atoms held and Si outermost. In rev-vdW-DF2 it had the lowest surface energy, by only 1 to 3%, of 24 endings of 6 low-index faces that aren't polar, each in its smallest cell, at chemical potentials midway between those of the film's equilibria with its two neighbouring solids.", "dft": "Plane-wave PAW DFT in our DFT code. Each adsorbed fragment and each step was calculated alone on a slab about 11 to 14 Å wide. Learned potentials proposed poses and paths, and rev-vdW-DF2 gave the structures and the adsorbates' harmonic vibrations. r²SCAN+rVV10, optB88-vdW and RPBE are single points on those. optB88-vdW is close kin to rev-vdW-DF2, so their agreement shows little. RPBE has no dispersion, and can leave a molecule unbound on those structures, which acts as a false barrier to its landing, so its kinetics means little for bulky precursors.", "network": "The steps were listed by rule: the loss of each ligand, the scissions of small fragments, chosen transfers of H and of ligands, and the ways to volatile products. A step outside that list may be faster. A metal complex or silane that any of our cycles doses is taken only in the pose in which it lands, even where a step makes it on the face. Some have a form that is lower by 0.2 to about 2 eV, so such a step can be far too slow.", "rates": "Harmonic transition-state theory, on the adsorbates' own modes less a saddle's lowest, with those under 50 cm⁻¹ raised to that, and ideal gases with their full entropy. There's no tunnelling, and equivalent paths count once. Diffusion and a molecule's landing in its adsorbed state are assumed to have no barrier. An atom joins or leaves a solid, with no barrier, as a bare adatom. On a flat face a lone one usually lies well above the solid, so the last ligand may leave more easily at a real step or island. A metal atom can also do so with one of the face's O, as at a kink, and in a further run with one halogen. Either can give etching, which may or may not be real. Where DFT's layers of a compound film's own elements, or of Al or Zn, gather into islands, atoms also pass straight between those and the solids, which can speed etching as well as growth, though a step's values are a lone adatom's. Other atoms first have to leave theirs.", "simulation": "Our own mean-field rate equations, with 15 sites a nm² and nothing fitted to measurements, ran from the clean face for up to 100 cycles. Residues can go on building up for thousands, so even a growth that isn't marked as still changing may later fall, or stop. By-products never return, one with a metal, Si or B but no C or H leaves no faster than its vapour pressure in that functional allows (where it isn't also a reactant, and the calculated solids and 100 Pa of O2 can make it up; RPBE's is often many powers of ten above the others', and can give false etching), and the face keeps its structure. In a cycle, residues stay on top and block the face, and a solid that their chemical potentials favour is only noted. The precursor was also run by itself, on the steps that all its cycles on this face share, and once more with its metal's carbides, nitrides, oxides and phosphides free to grow and one atomic layer of the film within reach. Any carbon of its own can also become graphite, with no barrier, in a third such run, and in no other. In those three its own O, and its N except on a nitride, are crowded as its other fragments are. No other solid has a surface of its own, so the model can miss the growth of an oxide that ends a real window. The cycles ended sooner only where they repeated exactly, or were very slow to integrate. Any others are marked as still changing if their deposit varied by over 5% plus 0.005 atoms a nm² in the last 30, unless they swing. A swing's mean can depend on the time steps. The metal and each calculated compound of the film's two elements can grow, with no barrier to nucleation or to mixing, though a bare metal atom reaches a compound only through its pure solid, and one atomic layer of the earlier film can react in each cycle, or in the whole of a reactant's run by itself. Many windows rest on that depth. Si or B that nothing takes up stays adsorbed, so its dose limits itself by assumption. Bare foreign adatoms that are under 1e-20 a site name no solid, unless the face also holds islands of them, or bare carbon chains.", "crowding": "A fragment's binding weakens as in DFT's layers of it, or of one with the same two or more atoms other than H, and steeply beyond the densest, which a small cell can make too sharp for a large ligand. Any other, and NH3, is raised by the layer's spreading pressure times its van der Waals footprint, and if it's volatile by at most its binding. Any attraction in DFT's layers is left out, unless single atoms gather into islands. A gas with a calculated vapour pressure counts as volatile above 1e-4 Pa, a sharp switch that can itself start or stop the growth. Only this cycle's own layers lend their curves, so another cycle on this face may crowd the same fragment differently. A molecule that may lie on top of the layer takes almost no room, so one that evaporates slowly can pile up past a layer. A metal complex's saddle is raised as its reactants are, and any other by the mean of its two sides. There are no hydrogen bonds between unlike species, so NH3 and H2O are hindered too much. In 5678 of our rev-vdW-DF2 calculations of a fragment or a saddle in a layer of another, made after this rule was chosen, the mean rise was 0.52 eV, and 0.80 eV by this rule, whose mean error was 0.50 eV (77% of the rises' mean size). 40% of those layers were of O, CO, Cl or F, and 75% on pure metals. A full layer can jam, since a step's products need their whole size in it, which can give a false lack of growth. Growth can be very sensitive to those sizes: making one residue 7% smaller cut one cycle's a hundredfold, and giving fragments that differ only in H their own sizes, in place of one, moved some onsets by over 200 K, in several functionals alike. The model also assumes that H crowds only H, that bare metal atoms crowd only each other, that a co-reactant's own O, N, halogen, Si, B, Al or Zn species crowd only each other (but for O beside a halide or oxide precursor), and that all the rest crowd each other. In DFT's layers those groups do crowd each other. The assumption stands in for a real layer's defects and for reactions on top of it, so the groups' amounts can add up to more than a real face holds. One further run has a single group."}, "checks_against_measurements": ["This model missed our pass mark against published processes (70% of each outcome right, and temperatures within 50 K, better than guessing their median and 75% in order). So did an earlier version, whose cases guided its changes. It ran at its own doses, on flat faces, and is fitted to no case, but wasn't built blind to any. Growth counted, self-limited or not, at any temperature that the paper tried, unless one foreign solid stayed favoured. The figures are rev-vdW-DF2's. Its new cases are too few for a pass. Of 6 processes that grew the metal, it grew it in 3, but all of those are just old cases with one more dose. In 6 that grew an oxide or a nitride, it grew no metal, but nothing else either. For 7 precursors, its temperatures of decomposition were a mean 219 K from the published ones (42% of the absolute temperature; +162 K with its sign), or 120 K (23%; +40 K) if their carbon can become graphite, against 85 K for guessing their median. Many of the published ones are only upper bounds, and one is disputed. On the old cases, which are no test of the changes, it grew the metal in 19 of the 24 that did (RPBE in 4, and rev-vdW-DF2 in 2 if every adsorbate crowds every other), and wrongly in 3 of the 11 that didn't. It was off by 78 K (16%; +58 K) in 18 lowest reported temperatures of growth, against 47 K for guessing, and by 267 K (50%; +255 K) in 8 of decomposition, or 126 K (24%; +37 K) with graphite, against 86 K. Temperatures outside 50 to 650 °C count as those ends, and without graphite 9 of the 15 precursors didn't decompose below 650 °C. Most of the processes that grew the metal burn the ligands of Ru, Rh or Ir, and none confirms the model's growth from a chloride, or of a silicide or an aluminide.", "Against the tabulated enthalpies of 26 whole reactions of 12 precursors (halides, carbonyls and RuO₄), for each molecule of precursor, the mean absolute error was 1.57 eV (47% of the mean size) in rev-vdW-DF2, 1.59 (47%) in r²SCAN+rVV10, 1.94 (57%) in optB88-vdW and 1.76 (52%) in RPBE. Every one was too far uphill in every method, so the methods' spread doesn't show this error. VASP repeated three of them in all but RPBE, and was a further 0.05 to 0.36 eV uphill (2% to 13% of the error). In rev-vdW-DF2, 93 differences between them of over 0.3 eV (5.1 on average) were 15% off, and 95% had the right sign. So rev-vdW-DF2 missed our pass mark (0.5 eV and 15%). For 3 that burn two precursors' ligands, the mean absolute error was 5.53 eV (8.9% of the mean size) in rev-vdW-DF2, 4.46 (7.1%) in r²SCAN+rVV10, 5.67 (9.1%) in optB88-vdW and 4.88 (7.8%) in RPBE. So rev-vdW-DF2 missed our pass mark (the same).", "Against 15 barriers of small molecules on Ru, Rh, Ir and NiAl, derived from measurements (three are those of functionals that match molecular beams, one of them RPBE), the mean absolute error was 0.41 eV (46% of the mean size) in rev-vdW-DF2, 0.50 (55%) in r²SCAN+rVV10, 0.35 (39%) in optB88-vdW and 0.16 (18%) in RPBE. On average rev-vdW-DF2 put the 7 from the gas 0.56 eV (77%) too low, the 5 splittings on the surface 0.29 eV (31%) too low and the 3 recombinations 0.28 eV (22%) too high. In rev-vdW-DF2, 29 differences between them of over 0.2 eV (0.87 on average) were 58% off, and 86% had the right sign. So rev-vdW-DF2 missed our pass mark (0.2 eV and 25%, with differences under 50% off and 85% right in sign). RPBE met it. Trends between faces are barely tested. No measured case had a halogen, a precursor or a large ligand, or was on Mo or a silicide.", "Against 9 binding energies of H, O and small molecules on Ru, Rh and Ir, derived from measurements, the mean absolute error was 0.33 eV (29% of the mean size) in rev-vdW-DF2, 0.49 (43%) in r²SCAN+rVV10, 0.33 (29%) in optB88-vdW and 0.29 (25%) in RPBE. In rev-vdW-DF2, all of them were too strong. RPBE's error is mostly that of NH₃ and two alkanes, which it binds too weakly or not at all. In rev-vdW-DF2, 7 differences between them of over 0.2 eV (0.61 on average) were 25% off, and 100% had the right sign. So rev-vdW-DF2 missed our pass mark (0.2 eV and 25%, with differences under 50% off and 85% right in sign). Trends between faces are barely tested. No measured case had a halogen, a precursor or a large ligand, or was on Mo or a compound."], "this_network": {"fragments": 28, "steps": {"with a saddle": 30, "with no saddle on their lowest proposed path": 5, "with an estimated top": 2, "dropped, since a fragment of theirs falls apart by itself": 1}, "layers": 6}, "how_steps_are_given": "Each functional's list is the reaction energy and the barrier (electronic, in eV), and log10 of the rate constant per second at 200, 300 and 400 °C. All are for the bare face, and count from reactants that lie apart, so crowding changes them. A rate is the constant times each reactant's coverage, and a landing's is for one site at its dose's pressure. The bonds and the prefactor are rev-vdW-DF2's, and the prefactor goes with the electronic barrier at 300 °C. The lists of fastest steps rank only scissions, chosen transfers and desorption, and not additions or most other reverse steps, which may be faster.", "cycle": {"simulation": "rev-vdW-DF2's at 400 °C", "outcome": "etching; a dose converts or removes nearly all of the main solid within reach, so the amounts may depend on that assumed depth", "route": "A closed route for one unit of film, which doesn't run at any useful rate. It's pieced together from the commonest steps in any of that simulation's cycles, with a preference for taking up a co-reactant and for ordinary by-products.", "net": {"reaction": "NbBr5(g) + 13/8 Si2H6(g) → NbSi2(s) + 5/4 SiBr4(g) + 39/8 H2(g)", "electronic energy, and free energy at 200, 300 and 400 °C with each gas at 1 bar, in eV": {"rev-vdW-DF2": [-2.3, -4.01, -4.33, -4.65], "r²SCAN+rVV10": [-2.26, -3.97, -4.29, -4.61], "optB88-vdW": [-1.69, -3.4, -3.71, -4.03], "RPBE": [-1.65, -3.37, -3.68, -4.0]}, "agreement": "The functionals agree on the sign at 300 °C, where they differ by up to 0.65 eV, or 16% of its mean size.", "by_other_methods": {"about": "Enthalpy at 298 K, partly from measurement. The gases and the solid's free atoms are in each method, in Gaussians, with rev-vdW-DF2's vibrations. The atoms condense by their elements' measured enthalpies of sublimation (CRC Handbook, 2000), and a compound forms from its elements in rev-vdW-DF2. It has no spin–orbit coupling, whose lowering of a heavy atom would put deposition further downhill. No rate or simulation uses it. Against the tabulated enthalpies of 12 reductions of gaseous halides and oxides by H₂, the mean absolute error was 0.46 eV (20% of the mean size) in ωB97M-V, 0.55 (23%) in ωB97M(2) and 0.35 (15%) in CCSD(T). So ωB97M-V missed our pass mark (0.5 eV and 15%). On the 26 reactions by which the slabs' methods were checked, the mean absolute error was 0.72 eV (21% of the mean size) in ωB97M-V, 0.85 (25%) in ωB97M(2) and 0.32 (9.4%) in CCSD(T). On the 3 that burn ligands, the mean absolute error was 1.68 eV (2.7% of the mean size) in ωB97M-V, 1.68 (2.7%) in ωB97M(2) and 0.32 (2.1%) in CCSD(T) (on the 1 that gave a value). No scored case had Rh or Ir.", "enthalpy_at_25_°C_eV": {"CCSD(T)": -3.48, "ωB97M-V": -3.82, "ωB97M(2)": -3.25}}}, "doses": [{"dose": "NbBr5", "sum": "NbBr5(g) + 13/4 Si* → NbSi2(s) + 5/4 SiBr4(g)", "steps": [{"step": "NbBr5(g) → NbBr5*", "rev-vdW-DF2": [-2.9, 0.0, 3.6, 3.5, 3.5], "r²SCAN+rVV10": [-2.97, 0.0, 3.6, 3.5, 3.5], "optB88-vdW": [-2.74, 0.0, 3.6, 3.5, 3.5], "RPBE": [-1.08, 0.0, 3.6, 3.5, 3.5]}, {"step": "NbBr5* → NbBr4* + Br*, with no saddle by assumption", "note": "Many starts of NbBr5* fell apart as they relaxed on the learned potential PET-MAD, so the simulation lets it split and rejoin with no saddle, beside any path that has one. DFT didn't test that.", "reaction_energy_eV": {"rev-vdW-DF2": -0.97, "r²SCAN+rVV10": -1.09, "optB88-vdW": -0.92, "RPBE": -1.0}}, {"step": "NbBr4* → NbBr3* + Br*", "rev-vdW-DF2": [-0.6, 0.13, 11.1, 11.3, 11.5], "r²SCAN+rVV10": [-0.83, 0.11, 11.3, 11.5, 11.7], "optB88-vdW": [-0.65, 0.14, 11.1, 11.3, 11.5], "RPBE": [-0.64, 0.12, 11.3, 11.5, 11.6], "bonds_at_the_saddle": "Nb–Br 3.33 Å", "log10_prefactor": 12.5}, {"step": "NbBr3* → NbBr2* + Br*", "rev-vdW-DF2": [-0.19, 0.36, 9.0, 9.7, 10.2], "r²SCAN+rVV10": [-0.04, 0.56, 6.9, 7.9, 8.6], "optB88-vdW": [-0.11, 0.38, 8.8, 9.5, 10.0], "RPBE": [0.16, 0.31, 9.6, 10.1, 10.5], "bonds_at_the_saddle": "Nb–Br 3.38 Å", "log10_prefactor": 12.8}, {"step": "NbBr2* → NbBr* + Br*", "rev-vdW-DF2": [-0.02, 0.38, 9.0, 9.7, 10.2], "r²SCAN+rVV10": [-0.15, 0.32, 9.6, 10.2, 10.6], "optB88-vdW": [-0.01, 0.38, 9.0, 9.7, 10.2], "RPBE": [-0.54, 0.0, 13.0, 13.1, 13.1], "bonds_at_the_saddle": "Nb–Br 3.42 Å", "log10_prefactor": 13.0}, {"step": "NbBr* → Nb* + Br*", "rev-vdW-DF2": [0.74, 1.02, 1.5, 3.4, 4.7], "r²SCAN+rVV10": [0.55, 1.09, 0.8, 2.8, 4.3], "optB88-vdW": [0.78, 1.05, 1.2, 3.2, 4.5], "RPBE": [0.98, 1.2, -0.4, 1.8, 3.4], "bonds_at_the_saddle": "Nb–Br 3.50 Å", "log10_prefactor": 12.4}, {"step": "Br* + Si* → SiBr*", "times": "5/4", "note": "Its lowest proposed path had no saddle. Any further barrier is the height of a pose on that path over the lowest one.", "rev-vdW-DF2": [0.17, 0.69, 5.5, 6.8, 7.7], "r²SCAN+rVV10": [0.18, 0.9, 3.3, 5.0, 6.1], "optB88-vdW": [0.22, 0.77, 4.7, 6.1, 7.1], "RPBE": [0.07, 0.81, 4.3, 5.8, 6.8], "log10_prefactor": 12.9}, {"step": "SiBr* + Br* → SiBr2*", "times": "5/4", "rev-vdW-DF2": [0.99, 1.05, 1.6, 3.5, 4.9], "r²SCAN+rVV10": [1.1, 1.19, 0.0, 2.3, 3.8], "optB88-vdW": [0.92, 0.99, 2.2, 4.1, 5.3], "RPBE": [0.93, 1.06, 1.5, 3.4, 4.8], "bonds_at_the_saddle": "Si–Br 2.57 Å", "log10_prefactor": 12.7}, {"step": "SiBr2* + Br* → SiBr3*", "times": "5/4", "note": "Its lowest proposed path had no saddle. Any further barrier is the height of a pose on that path over the lowest one.", "rev-vdW-DF2": [0.42, 0.51, 7.6, 8.6, 9.3], "r²SCAN+rVV10": [0.54, 0.65, 6.1, 7.4, 8.3], "optB88-vdW": [0.35, 0.47, 8.0, 9.0, 9.7], "RPBE": [0.36, 0.49, 7.8, 8.8, 9.5], "log10_prefactor": 13.1}, {"step": "SiBr3* + Br* → SiBr4*", "times": "5/4", "rev-vdW-DF2": [1.55, 1.82, -6.9, -3.5, -1.2], "r²SCAN+rVV10": [1.49, 1.86, -7.4, -3.9, -1.5], "optB88-vdW": [1.41, 1.73, -5.9, -2.7, -0.5], "RPBE": [0.97, 1.52, -3.7, -0.9, 1.1], "bonds_at_the_saddle": "Si–Br 2.38 Å", "log10_prefactor": 12.5}, {"step": "SiBr4* → SiBr4(g)", "times": "5/4", "rev-vdW-DF2": [0.51, 0.51, 11.8, 12.6, 13.0], "r²SCAN+rVV10": [0.51, 0.51, 11.8, 12.5, 13.0], "optB88-vdW": [0.63, 0.63, 10.5, 11.5, 12.1], "RPBE": [-0.27, 0.0, 13.0, 13.1, 13.1], "log10_prefactor": 17.0}, {"step": "Nb* → Nb(s)", "reaction_energy_eV": {"rev-vdW-DF2": -0.3, "r²SCAN+rVV10": 0.05, "optB88-vdW": -0.34, "RPBE": -0.16}}, {"step": "1/2 Nb(s) + Si* → 1/2 NbSi2(s)", "times": "2", "reaction_energy_eV": {"rev-vdW-DF2": -0.68, "r²SCAN+rVV10": -0.78, "optB88-vdW": -0.56, "RPBE": -0.66}}]}, {"dose": "Si2H6", "sum": "13/8 Si2H6(g) → 39/8 H2(g) + 13/4 Si*", "steps": [{"step": "Si2H6(g) → Si2H6*", "times": "13/8", "rev-vdW-DF2": [-0.98, 0.0, 5.0, 5.0, 4.9], "r²SCAN+rVV10": [-1.0, 0.0, 5.0, 5.0, 4.9], "optB88-vdW": [-0.82, 0.0, 5.0, 5.0, 4.9], "RPBE": [-0.14, 0.0, 2.7, 2.5, 2.5]}, {"step": "Si2H6* → SiH3SiH2* + H*, with no saddle by assumption", "times": "13/8", "note": "Many starts of Si2H6* fell apart as they relaxed on the learned potential PET-MAD, so the simulation lets it split and rejoin with no saddle, beside any path that has one. DFT didn't test that.", "reaction_energy_eV": {"rev-vdW-DF2": -1.02, "r²SCAN+rVV10": -1.2, "optB88-vdW": -0.77, "RPBE": -0.79}}, {"step": "SiH3SiH2* → SiH2* + SiH3*", "times": "13/8", "rev-vdW-DF2": [-0.34, 0.84, 4.1, 5.8, 6.9], "r²SCAN+rVV10": [-0.31, 0.93, 3.2, 5.0, 6.2], "optB88-vdW": [-0.48, 0.59, 6.8, 8.0, 8.8], "RPBE": [-0.38, 0.87, 3.8, 5.5, 6.6], "bonds_at_the_saddle": "Si–Si 3.87 Å", "log10_prefactor": 13.2}, {"step": "SiH3* → SiH2* + H*", "times": "13/8", "rev-vdW-DF2": [-0.4, 0.15, 12.4, 12.5, 12.6], "r²SCAN+rVV10": [-0.42, 0.2, 11.9, 12.1, 12.3], "optB88-vdW": [-0.23, 0.34, 10.4, 10.9, 11.2], "RPBE": [-0.38, 0.17, 12.2, 12.3, 12.5], "bonds_at_the_saddle": "Si–H 2.27 Å", "log10_prefactor": 13.9}, {"step": "SiH2* → SiH* + H*", "times": "13/4", "rev-vdW-DF2": [-0.38, 0.03, 13.0, 13.1, 13.1], "r²SCAN+rVV10": [-0.47, 0.01, 13.0, 13.1, 13.1], "optB88-vdW": [-0.39, 0.04, 13.0, 13.1, 13.1], "RPBE": [-0.31, 0.08, 12.7, 12.8, 12.8], "bonds_at_the_saddle": "Si–H 1.97 Å", "log10_prefactor": 13.3}, {"step": "SiH* → Si* + H*", "times": "13/4", "rev-vdW-DF2": [0.01, 0.75, 6.1, 7.4, 8.3], "r²SCAN+rVV10": [0.0, 0.91, 4.4, 6.0, 7.1], "optB88-vdW": [-0.05, 0.79, 5.7, 7.1, 8.1], "RPBE": [0.01, 0.77, 5.9, 7.2, 8.2], "bonds_at_the_saddle": "Si–H 1.95 Å", "log10_prefactor": 14.0}, {"step": "2 H* → H2*", "times": "39/8", "note": "Its top is the highest of several saddles.", "rev-vdW-DF2": [0.68, 1.35, -0.7, 1.9, 3.7], "r²SCAN+rVV10": [0.78, 1.51, -2.5, 0.4, 2.5], "optB88-vdW": [0.68, 1.31, -0.3, 2.2, 4.0], "RPBE": [0.61, 1.27, 0.1, 2.6, 4.3], "bonds_at_the_saddle": "H–H 0.77 Å", "log10_prefactor": 13.7}, {"step": "H2* → H2(g)", "times": "39/8", "rev-vdW-DF2": [0.23, 0.23, 13.0, 13.1, 13.1], "r²SCAN+rVV10": [0.3, 0.3, 12.4, 12.8, 13.1], "optB88-vdW": [0.16, 0.16, 13.0, 13.1, 13.1], "RPBE": [0.02, 0.02, 13.0, 13.1, 13.1], "log10_prefactor": 15.1}]}]}, "competing_reactions": {"fastest_steps_of_each_reactant_and_ligand": {"NbBr5*": [{"step": "NbBr5* → NbBr4* + Br*, with no saddle by assumption", "values": "as above"}, {"step": "NbBr5* → NbBr4* + Br*", "rev-vdW-DF2": [-0.97, 0.13, 11.3, 11.5, 11.7], "r²SCAN+rVV10": [-1.09, 0.11, 11.5, 11.7, 11.9], "optB88-vdW": [-0.92, 0.13, 11.3, 11.6, 11.7], "RPBE": [-1.0, 0.12, 11.5, 11.7, 11.8], "bonds_at_the_saddle": "Nb–Br 3.16 Å", "log10_prefactor": 12.7}, {"step": "NbBr5* + Si* → NbBr4* + SiBr*", "note": "In DFT further bonds parted beyond its top.", "rev-vdW-DF2": [-0.81, 0.44, 8.2, 9.0, 9.6], "r²SCAN+rVV10": [-0.91, 0.48, 7.8, 8.7, 9.3], "optB88-vdW": [-0.7, 0.51, 7.4, 8.3, 9.0], "RPBE": [-0.93, 0.52, 7.4, 8.3, 9.0], "bonds_at_the_saddle": "Nb–Br 3.48 Å, Br–Si 3.39 Å", "log10_prefactor": 12.9}, {"step": "NbBr5* → NbBr5(g)", "rev-vdW-DF2": [2.9, 2.9, -11.9, -6.7, -3.1], "r²SCAN+rVV10": [2.97, 2.97, -12.7, -7.4, -3.7], "optB88-vdW": [2.74, 2.74, -10.2, -5.3, -1.9], "RPBE": [1.08, 1.08, 7.4, 9.2, 10.5], "log10_prefactor": 18.7}], "Si2H6*": [{"step": "Si2H6* → SiH3SiH2* + H*", "rev-vdW-DF2": [-1.02, 0.0, 13.0, 13.1, 13.1], "r²SCAN+rVV10": [-1.2, 0.0, 13.0, 13.1, 13.1], "optB88-vdW": [-0.77, 0.01, 13.0, 13.1, 13.1], "RPBE": [-0.79, 0.01, 13.0, 13.1, 13.1], "bonds_at_the_saddle": "Si–H 1.92 Å", "log10_prefactor": 13.1}, {"step": "Si2H6* → 2 SiH3*", "rev-vdW-DF2": [-0.96, 0.22, 10.1, 10.5, 10.8], "r²SCAN+rVV10": [-1.08, 0.22, 10.1, 10.5, 10.8], "optB88-vdW": [-1.01, 0.29, 9.4, 9.9, 10.3], "RPBE": [-0.79, 0.33, 9.0, 9.6, 10.0], "bonds_at_the_saddle": "Si–Si 2.45 Å", "log10_prefactor": 12.5}, {"step": "Si2H6* → Si2H6(g)", "rev-vdW-DF2": [0.98, 0.98, 6.3, 8.1, 9.3], "r²SCAN+rVV10": [1.0, 1.0, 6.1, 7.9, 9.2], "optB88-vdW": [0.82, 0.82, 8.0, 9.5, 10.5], "RPBE": [0.14, 0.14, 13.0, 13.1, 13.1], "log10_prefactor": 16.7}]}, "the_precursor_alone": {"about": "One dose and purge of the precursor on the clean face at 400 °C, in rev-vdW-DF2's simulation.", "gases_given_off_less_taken_up_per_nm2": {"NbBr4(g)": 230, "NbBr5(g)": -230, "Br2(g)": 87, "SiBr2(g)": 6.0, "SiBr4(g)": 4.0, "Br(g)": 0.072}, "left_on_each_nm2": {"Br*": 6.5}, "doubt": "For its gases to leave at 400 °C, the model's crowding has to weaken their binding: Br2's by at least 1.8 eV. On a real face they may stay, or react in another way.", "one_of_its_routes": "NbBr5(g) → NbBr4(g) + 1/2 Br2(g)", "steps": [{"step": "NbBr5(g) → NbBr5*", "values": "as above"}, {"step": "NbBr5* → NbBr4* + Br*, with no saddle by assumption", "values": "as above"}, {"step": "NbBr4* → NbBr4(g)", "rev-vdW-DF2": [3.36, 3.36, -16.3, -10.3, -6.1], "r²SCAN+rVV10": [3.32, 3.32, -15.8, -9.9, -5.7], "optB88-vdW": [3.16, 3.16, -14.2, -8.5, -4.6], "RPBE": [1.64, 1.64, 2.0, 4.8, 6.8], "log10_prefactor": 19.3}, {"step": "2 Br* → Br2(g)", "times": "1/2", "note": "No minimum was found for Br2*, whose pieces stand for it.", "rev-vdW-DF2": [4.04, 4.04, -26.6, -19.3, -14.2], "r²SCAN+rVV10": [4.4, 4.4, -30.5, -22.5, -16.9], "optB88-vdW": [4.01, 4.01, -26.3, -19.0, -13.9], "RPBE": [3.23, 3.23, -18.0, -12.2, -8.1], "log10_prefactor": 16.2}]}, "by_thermodynamics": {"about": "Each reactant's most favourable overall reaction by itself or with the film, whatever its rate, among the calculated solids and this network's gases, by rev-vdW-DF2's free energy at 300 °C.", "NbBr5": {"reaction": "1.321 NbSi2(s) + NbBr5(g) → 0.4643 Nb5Si3(s) + 5/4 SiBr4(g)", "electronic energy, and free energy at 200, 300 and 400 °C with each gas at 1 bar, in eV": {"rev-vdW-DF2": [-0.17, -0.28, -0.3, -0.32], "r²SCAN+rVV10": [-0.36, -0.48, -0.5, -0.52], "optB88-vdW": [-0.18, -0.3, -0.32, -0.34], "RPBE": [-0.28, -0.39, -0.41, -0.43]}, "agreement": "The functionals agree on the sign at 300 °C, where they differ by up to 0.20 eV, or 52% of its mean size."}, "Si2H6": {"reaction": "Si2H6(g) → 2 Si(s) + 3 H2(g)", "electronic energy, and free energy at 200, 300 and 400 °C with each gas at 1 bar, in eV": {"rev-vdW-DF2": [-0.58, -1.56, -1.74, -1.92], "r²SCAN+rVV10": [-0.48, -1.46, -1.64, -1.82], "optB88-vdW": [-0.52, -1.49, -1.67, -1.86], "RPBE": [-0.12, -1.1, -1.28, -1.46]}, "agreement": "The functionals agree on the sign at 300 °C, where they differ by up to 0.46 eV, or 29% of its mean size."}}, "decomposition_in_the_gas": {"method": "Single points in Gaussian bases in our DFT code, on PBE0-D3(BJ) structures, for the single steps that a search with the learned potential OrbMol-v2 found likeliest. Saddles have transition-state theory's rates, and bonds that break without one a ceiling, from rejoining at every collision. The rates are for 10 Pa of the vapour in 100 Pa of N2, and are forward ones alone, so less is lost where the products rejoin. Surfaces, chains and routes of several steps aren't counted, and can be far faster. Against 5 measured rates of silanes' and aluminium alkyls' eliminations at high pressure, the rates were off by a mean factor of 18.1 in ωB97M-V, 19.8 in PBE0-D3(BJ) and 86.0 in r²SCAN-D4. As free-energy barriers, in ωB97M-V, 8 differences between them of over 0.2 eV (0.68 on average) were 29% off, and 100% had the right sign. So ωB97M-V missed our pass mark (tenfold, with differences under 50% off and 85% right in sign). No transition metal's rate was checked, nor the slowing at low pressure. These rates aren't in the simulation.", "NbBr5": {"fastest_at_400_°C": "NbBr5 → NbBr4 + Br", "doubts": ["Some of these results are doubtful; see the notes after them."], "log10 of a ceiling on the calculated channels' forward rate per second at 200, 300 and 400 °C": {"ωB97M-V": [-3.3, -0.5, 1.4], "PBE0-D3(BJ)": [-6.2, -2.6, -0.3], "r²SCAN-D4": [-8.3, -4.1, -1.5], "ωB97M(2)": [-6.5, -2.8, -0.4], "CCSD(T)": [-5.9, -2.4, -0.1]}, "notes_on_the_results": {"doubts": ["ωB97M-V's energy of NbBr5 → NbBr4 + Br is 27 kJ/mol below CCSD(T)'s 224 (both electronic), so the main value is unsure."]}}, "Si2H6": {"fastest_at_400_°C": "Si2H6 → SiH4 + SiH2", "doubts": ["Some of these results are doubtful; see the notes after them."], "log10 of the calculated channels' forward rate per second at 200, 300 and 400 °C": {"ωB97M-V": [-7.6, -3.8, -1.2], "PBE0-D3(BJ)": [-9.8, -5.4, -2.5], "r²SCAN-D4": [-9.9, -5.5, -2.6], "ωB97M(2)": [-8.0, -4.1, -1.5], "CCSD(T)": [-8.0, -4.1, -1.5]}, "notes_on_the_results": {"doubts": ["This molecule is one of the check's. At 327 °C and high pressure, ωB97M-V's rate for single molecules is 25 times too fast."]}}}}, "simulated_growth": {"about": "Simulated every 25 °C. Growth is the metal's atoms a nm² in the last cycle, and counts from 0.15. It's unlimited, as in chemical vapour deposition, if it's over 30 or if a dose of the precursor by itself still deposits over a quarter as much after 200 to 1,900 s of it, on the shared steps, which lack any traps or routes that this cycle's add. That deposit may then still be changing, by tenfold or more. What one reactant deposits otherwise is named at about that share, and etching is a net loss of the metal. Such rates assume an endless supply of gas. Self-limited growth needn't be saturated, since the cycle may clear the residues that stop a reactant by itself. A window is where growth is self-limited, the metal's share of the deposit is within 9 at.% of the film's, the precursor doesn't go on depositing with its residues, and no foreign solid is named. One is named only if it's favoured at the end of every dose (in unlimited growth, of the precursor's), among the elements and the incomplete set of compounds, nearly all binary, that were calculated. The face also has to hold over one atom a nm² of each of its foreign elements, even if only in whole ligands, so a solid may be favoured within a window too. Of several, the one that gains most for each of its atoms is named, though another may be more stable. Where the cycles swing, and no solid passes that test in all of them, one that passes it in over half of them is named. All four functionals put every checked deposition from a halide, a carbonyl or RuO4 too far uphill, by about half of its enthalpy's mean size, so a lack of growth, or etching, may be false even where they agree.", "doubt": "NbBr4 leaves as fast as its vapour pressure in the model allows at 50 to 75 °C in rev-vdW-DF2; 50 to 75 °C in r²SCAN+rVV10; 100 to 150 °C in optB88-vdW. That rate is an upper bound, and the pressure can be several powers of ten off, so any etching, onset or end of growth there is unsure. At 100 °C in RPBE the cycles don't settle, but swing, and their mean is given. Such swings need the model's uniform layer, and may not be real. In rev-vdW-DF2 at 175 to 400 °C a dose converts or removes nearly all of the main solid in the one layer within reach, so with a deeper reach it might go on. Near or below the simulated amounts of Br* and Si*, DFT's layers rebuild the face or react, so their saturation is unsure, and a real face may go on reacting.", "rev-vdW-DF2": {"outcomes": {"50 to 150 °C": "no growth of NbSi2", "175 to 650 °C": "etching; a dose converts or removes nearly all of the main solid within reach, so the amounts may depend on that assumed depth"}, "°C": [100, 150, 200, 250, 300, 350, 400], "Nb in a cycle": [0, 0, -1.8, -5.0, -5.0, -5.0, -5.0], "Si in a cycle": [0, 0, -3.6, -10, -10, -10, -10], "Nb from the precursor alone": [0, "etches all within reach", "etches all within reach", "etches all within reach", "etches all within reach", "etches all within reach", "etches all within reach"], "at_150_°C_where_the_cycles_give_no_growth": {"left_on_each_nm2": {"Si*": 12, "Br*": 4.8, "H*": 2.0, "SiBr*": 0.75}}}, "r²SCAN+rVV10": {"outcomes": {"50 °C": "no growth of NbSi2, with solid Nb3Br8 favoured", "75 to 100 °C": "no growth of NbSi2", "125 to 150 °C": "no growth of NbSi2; a dose converts or removes nearly all of the main solid within reach, so the amounts may depend on that assumed depth", "175 to 650 °C": "etching; a dose converts or removes nearly all of the main solid within reach, so the amounts may depend on that assumed depth"}, "°C": [100, 150, 200, 250, 300, 350, 400], "Nb in a cycle": [0, 0, -1.5, -5.0, -5.0, -5.0, -5.0], "Si in a cycle": [0, -0.008, -2.9, -10, -10, -10, -10], "Nb from the precursor alone": [0, -0.063, "etches all within reach", "etches all within reach", "etches all within reach", "etches all within reach", "etches all within reach"], "at_150_°C_where_the_cycles_give_no_growth": {"left_on_each_nm2": {"Si*": 7.2, "Br*": 4.2, "H*": 3.3, "SiH*": 0.79}}}, "optB88-vdW": {"outcomes": {"50 to 125 °C": "no growth of NbSi2", "150 °C": "no growth of NbSi2; a dose converts or removes nearly all of the main solid within reach, so the amounts may depend on that assumed depth", "175 to 650 °C": "etching; a dose converts or removes nearly all of the main solid within reach, so the amounts may depend on that assumed depth"}, "°C": [100, 150, 200, 250, 300, 350, 400], "Nb in a cycle": [0, 0, -3.1, -5.0, -5.0, -5.0, -5.0], "Si in a cycle": [0, 0, -6.1, -10, -10, -10, -10], "Nb from the precursor alone": [0, "etches all within reach", "etches all within reach", "etches all within reach", "etches all within reach", "etches all within reach", "etches all within reach"], "where_the_layer_swings_from_cycle_to_cycle_so_that_the_last_ones'_mean_is_given": "125 °C", "at_150_°C_where_the_cycles_give_no_growth": {"left_on_each_nm2": {"Br*": 5.4, "Si*": 5.2, "SiBr*": 4.0, "H*": 1.9}}}, "RPBE": {"outcomes": {"50 to 125 °C": "no growth of NbSi2", "150 to 175 °C": "etching", "200 to 650 °C": "etching; a dose converts or removes nearly all of the main solid within reach, so the amounts may depend on that assumed depth"}, "°C": [100, 150, 200, 250, 300, 350, 400], "Nb in a cycle": [-0.035, -0.43, -3.9, -5.0, -5.0, -5.0, -5.0], "Si in a cycle": [-0.2, -0.86, -7.7, -10, -10, -10, -10], "Nb from the precursor alone": ["etches all within reach", "etches all within reach", "etches all within reach", "etches all within reach", "etches all within reach", "etches all within reach", "etches all within reach"], "still_changing_in_the_last_cycle": "50 °C", "where_the_layer_swings_from_cycle_to_cycle_so_that_the_last_ones'_mean_is_given": "100 °C", "at_125_°C_where_the_cycles_give_no_growth": {"left_on_each_nm2": {"Br*": 5.1, "SiBr*": 2.0, "H*": 2.0, "SiH*": 1.5}}}, "rev-vdW-DF2, if every adsorbate crowds every other": {"50 °C": "no growth of NbSi2", "75 to 150 °C": "no growth of NbSi2, with solid Nb3Br8 favoured", "175 to 250 °C": "no growth of NbSi2", "275 to 650 °C": "etching; a dose converts or removes nearly all of the main solid within reach, so the amounts may depend on that assumed depth"}, "rev-vdW-DF2, if a metal atom can join or leave the film with one halogen, as at a kink": {"50 to 75 °C": "self-limited growth, off the film's composition", "100 to 125 °C": "etching", "150 to 650 °C": "etching; a dose converts or removes nearly all of the main solid within reach, so the amounts may depend on that assumed depth"}}, "one_simulated_cycle": {"about": "Cycle 3 of rev-vdW-DF2's simulation at 400 °C, on each nm². Only the largest amounts are given.", "doses": [{"dose": "NbBr5", "gases_given_off_less_taken_up": {"NbBr4(g)": 260, "NbBr5(g)": -250, "Br2(g)": 87, "SiBr2(g)": 20, "SiBr4(g)": 4.1, "Br(g)": 0.072}, "left_after_its_purge": {"Br*": 6.5}, "change_in_solids": {"NbSi2(s)": -5.0}}, {"dose": "Si2H6", "gases_given_off_less_taken_up": {"H2(g)": 20, "Si2H6(g)": -11, "SiH4(g)": 5.9, "SiBr2(g)": 1.7, "SiH3Br(g)": 0.4, "HBr(g)": 0.08, "SiH2Br2(g)": 0.019}, "left_after_its_purge": {"Si*": 14, "Br*": 2.6}, "change_in_solids": {}}]}, "simulated_window_up_to_400_°C": {"rev-vdW-DF2": "none", "r²SCAN+rVV10": "none", "optB88-vdW": "none", "RPBE": "none", "agreement": "No functional has one.", "rev-vdW-DF2, if every adsorbate crowds every other": "none", "rev-vdW-DF2, if a metal atom can join or leave the film with one halogen, as at a kink": "none"}}